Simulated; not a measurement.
{"formula": "ZnSO4", "space_group": "Pnma", "property": "refractive index and optical absorption", "method": {"name": "r²SCAN by independent particles, moved to HSE06's gap, without excitons, local fields, phonons or spin–orbit coupling", "program": "dft", "known_error": "In our tests on 54 crystals with direct gaps over 1.2 eV, it missed the refractive index measured below the gap by 3% on average, while Abbe numbers were about a quarter too high, and absorption near the edge was often only half the measured."}, "notes": ["The onsets share the error of HSE06's gap. In our tests on 19 crystals other than halides to which it gave over 6 eV, HSE06 missed the measured gap, mostly an edge of absorption, by 0.65 eV on average, and was usually too narrow.", "The remaining notes are on the crystal's structure and ground state.", "The gap in r²SCAN is typically 20 to 30% too narrow, by our tests."], "structure": {"cell": {"a": 8.615, "b": 6.677, "c": 4.763}, "sites": [["Zn", "4a", 0, 0, 0], ["S", "4c", 0.1785, 0.25, 0.4709], ["O", "4c", 0.1261, 0.25, 0.7676], ["O", "4c", 0.353, 0.25, 0.453], ["O", "8d", 0.125, 0.0663, 0.3332]], "relaxed_in": "r²SCAN", "starting_structure": "a measured one from the Crystallography Open Database"}, "values": {"refractive_index_at_long_wavelengths": 1.67, "electronic_permittivity": 2.8, "refractive_index_at_589_nm": 1.69, "refractive_index_at_589_nm_by_polarisation": {"along a": 1.68, "along b": 1.7, "along c": 1.68}, "birefringence_at_long_wavelengths": 0.019, "birefringence_at_589_nm": 0.019, "abbe_number": 76, "onset_of_direct_absorption_at_1_per_μm_eV": 7.64, "onset_above_band_gap_eV": 1.41, "onset_of_direct_absorption_at_10_per_μm_eV": 8.24, "direct_absorption_at_589_nm_per_μm": 0, "efficiency_of_an_ideal_solar_cell_0.5_μm_thick_by_direct_absorption_percent": 0.0}, "measured": ["Measured: refractive index 1.658 (298 K).", "Measured: refractive index 1.7 (zinkosite, at 589 nm).", "Measured: refractive index 1.669 (zinkosite, at 589 nm)."], "ground_state": {"method": "r²SCAN", "program": "dft", "energy_above_hull_meV_per_atom": 0, "magnetic_order": "none"}, "notes_on_the_results": {"notes": ["Every transition is moved up by 1.45 eV, which makes the least direct gap 6.32 eV, as in HSE06. The band gap in HSE06 is 6.24 eV, and without phonons nothing is absorbed between the two.", "The transition across r²SCAN's least direct gap, at Γ, is forbidden or nearly so: its Kane energy 2|p|²/m is under 0.01 eV. The first transition at that point whose mean Kane energy is 1 eV or more lies 1.98 eV higher.", "Direct absorption that is under 1 per μm, but can still matter in a thick piece, begins at the least direct gap of 6.32 eV.", "Some polarisation reaches 1 per μm at 7.49 eV, and at 7.82 eV all of them do, a spread of 0.34 eV. By axis, it is first reached at 7.82 eV along a, 7.49 eV along b and 7.65 eV along c.", "Up to 13 eV, the mean ε₂, smoothed, has peaks of 2.1 at 9.1 eV, 4.4 at 11.6 eV and 4.4 at 12.3 eV."]}, "run_times": {"this_property": ["HSE06 single point (24 atoms, 24 k-points): 22 s on 16 vCPUs (AMD EPYC).", "r²SCAN single point with independent-particle optics, 2 runs (24 atoms, 72 k-points): 11 s (1 k-point for the optics, 42 empty bands) and 2.8 min (64 empty bands) on 4 vCPUs (AMD EPYC).", "Together these used 18 vCPU-minutes."]}}